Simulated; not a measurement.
{"formula": "Co3Ni", "space_group": "Cmmm", "property": "relaxed structure and formation energy", "method": {"name": "r²SCAN", "program": "dft", "known_error": "On magnetic metals in our tests, it missed measured formation enthalpies by 0.08 eV per atom and volumes by 2% on average. Its competing phases and elements may have used any of our builds. Put on one zero, their energies agreed within 0.13 meV per atom in nine of ten, but about one magnetic run in fifty ended in another state."}, "notes": ["A learned potential took the relaxation's first steps, and DFT finished it. No distortion of lower symmetry was looked for, except any that an order of spins or orbitals brings, so the crystal may be unstable against one.", "The hull is built from a list of measured and predicted phases of these elements, in the same method. Most of those were relaxed by a learned potential and then loosely by DFT, which in a few left the potential's cell as it was.", "In our tests the cohesive energies of 22 transition metals missed by 0.4 eV per atom on average, and a compound carries its elements' errors in proportion.", "The states at the Fermi level are averaged over about 0.1 eV.", "A label such as Co1 counts that element's sites, in the structure's order.", "The formation energy is relative to ferromagnetic fcc Co (lower in r²SCAN than its usual form) and ferromagnetic fcc Ni.", "r²SCAN puts the magnetic metals Cr, Fe and Co too low in energy beside many of their compounds, so one that has been made can seem unstable, most of all where that element is among its competing phases. In our tests, the formation energies of CoSb, Co₂P, Zr₂Co, HfCo₂, FeGe, FeSi and Cr₃Si lay about 0.1 to 0.2 eV per atom above measured ones, but those of Pt's alloys with Cr or Fe (CrPt₃, FePt, FePt₃ and Fe₃Pt) lay about as far below.", "r²SCAN can give a metal moments that are too large, or that the real one lacks, and can choose the wrong order."], "caution": "Some of these results are doubtful; see the notes after them.", "structure": {"cell": {"a": 4.973, "b": 6.959, "c": 2.474}, "sites": [["Co", "2a", 0, 0, 0], ["Co", "4f", 0.25, 0.25, 0.5], ["Ni", "2b", 0.5, 0, 0]], "relaxed_in": "r²SCAN", "before_relaxation": {"source": "a calculated one from the Alexandria database", "space_group": "Cmmm", "cell": {"a": 4.992, "b": 7.048, "c": 2.478}, "sites": [["Co", "2a", 0, 0, 0], ["Co", "4f", 0.25, 0.25, 0.5], ["Ni", "2b", 0.5, 0, 0]]}}, "values": {"formation_energy_eV_per_atom": 0.011, "energy_above_hull_meV_per_atom": 32, "cohesive_energy_eV_per_atom": 4.7, "band_gap_eV": 0.0, "states_at_fermi_level_per_eV_per_atom": 0.84, "unenhanced_sommerfeld_coefficient_mJ_per_K2_per_mol_of_atoms": 1.97, "density_g_per_cm3": 9.14, "volume_Å3_per_atom": 10.7, "magnetic_order": "ferromagnetic", "kind_of_order_is_decided_in_this_method": true, "net_moment_μB_per_formula_unit": 6.26, "dimensions_of_bonding": 3, "is_polar": false, "nearest_neighbours_Å": {"Co–Co": 2.47, "Co–Ni": 2.47}, "neighbours": {"Co1": "10 Co at 2.47 Å and 2 Ni at 2.49 Å [cuboctahedron]", "Co2": "8 Co (6 at 2.47 and 2 at 2.49 Å) and 4 Ni at 2.47 Å [cuboctahedron]", "Ni": "10 Co (8 at 2.47 and 2 at 2.49 Å) and 2 Ni at 2.47 Å [cuboctahedron]"}, "lowest_mixture_of_other_formulas": [{"formula": "CoNi", "space_group": "Pmma", "share_of_atoms": 0.5, "formation_energy_eV_per_atom": -0.024, "structure_is_from": "our own calculations"}, {"formula": "Co", "share_of_atoms": 0.5}], "energy_above_that_mixture_meV_per_atom": 23}, "notes_on_the_results": {"notes": ["The crystal lies 32 meV per atom above another structure of this formula, one from the Materials Project in space group P6_3/mmc. That structure has a formation energy of −0.021 eV per atom and 10.6 Å³ per atom, and is listed with 8 atoms in its primitive cell. On its own mesh of k-points, that structure's gap is zero in r²SCAN."]}, "run_times": {"relaxation_and_ground_state": ["The learned potential PET-OMat, first guess at the structure, which DFT may not use (4 atoms): 10 s on 4 vCPUs (Intel Xeon).", "r²SCAN single point, 14 runs: from 6 s (4 atoms, 224 k-points, spin-polarised) to 25 s (8 atoms, 480 k-points, spin-polarised, light settings) on 4 vCPUs (Intel Xeon), summing to 3.8 min.", "r²SCAN single point, 4 runs (8 atoms, spin-polarised): from 10 s (8×8×8 k-mesh, light settings) to 23 s (980 k-points) on 16 vCPUs, summing to 63 s.", "r²SCAN relaxation, 5 runs (spin-polarised): from 7 s (4 atoms, 864 k-points, 8 steps) to 57 s (4 atoms, 5,040 k-points, 9 steps) on 16 vCPUs, summing to 1.9 min.", "r²SCAN single point with band energies (4 atoms, 5,040 k-points, bands at 708 k-points, spin-polarised): 21 s on 16 vCPUs (AMD EPYC).", "Together these used 68 vCPU-minutes."]}}